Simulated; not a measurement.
{"formula": "MoMnFe", "space_group": "R-3m", "property": "orbital make-up of the electronic states", "method": {"name": "r²SCAN, with Löwdin's projections of the states", "program": "our DFT code", "known_error": "In our tests on 61 crystals, our DFT code and VASP agreed within 0.05 eV on a centre and 1 point on a share nine times in ten, but another choice of orbitals often changes a share by 10 to 60% of itself, and typically moves a centre by 0.1 eV, or by 0.3 for an early metal's d and 0.7 for a metal's p."}, "notes": ["Our DFT code projects the states on free atoms' orbitals, made orthogonal by Löwdin's method, and our own script averages over energy, so counts and shares are approximate.", "A shell's centre is the mean energy of the middle 80% of its filled states, over all its element's atoms, and its marks are the means around their 10% and 90% points. Its count includes its share of the bonds, so a formally empty shell has one too.", "Energies are from the Fermi level, and states are counted down to −12 eV, or −17 for Mo 4d. A shell may have gaps between its marks, so its centre is a mean and needn't be a level. Weight in a distant band can pull a mark far out, and the centre too.", "Densities of states are of both spins, and are converged to about 5%, except beside narrow peaks and in dips. Those at the Fermi level are averaged over about 0.1 eV, so beside a steep edge they take in its tail.", "The rest of the states lies in shells that aren't named, such as most elements' outer s, or in no orbital, as between the atoms. Most metals' empty p shells aren't projected on, so their neighbours' counts and shares take in part of that weight.", "The remaining notes are on the crystal's structure and ground state.", "r²SCAN puts the magnetic metals Cr, Fe and Co too low in energy beside many of their compounds, so one that has been made can seem unstable, most of all where that element is among its competing phases.", "r²SCAN can give a metal moments that are too large, or that the real one lacks, and can choose the wrong order.", "r²SCAN's large moments on Mn made several metals' volumes over 5% too large in our tests."], "caution": "The crystal's structure or ground state is in some doubt; see the notes after the results.", "structure": {"cell": {"a": 4.743, "c": 35.681}, "sites": [["Mo", "6c", 0, 0, 0.2362], ["Mo", "6c", 0, 0, 0.3185], ["Mo", "6c", 0, 0, 0.4588], ["Mn", "3a", 0, 0, 0], ["Mn", "6c", 0, 0, 0.1101], ["Mn", "9d", 0.5, 0, 0.5], ["Fe", "18h", 0.1604, 0.8396, 0.6112]], "relaxed_in": "r²SCAN", "starting_structure": "a calculated one from the Open Quantum Materials Database"}, "values": {"filled_shells": {"Mo 4d": {"electrons_per_atom": 5.4, "centre_eV": -2.36, "lower_mark_eV": -4.7, "upper_mark_eV": -0.5}, "Mn 3d": {"electrons_per_atom": 5.7, "centre_eV": -2.83, "lower_mark_eV": -4.6, "upper_mark_eV": -0.7}, "Fe 3d": {"electrons_per_atom": 6.8, "centre_eV": -2.61, "lower_mark_eV": -4.5, "upper_mark_eV": -0.7}}, "states_at_the_fermi_level_per_eV_per_atom": 0.84, "mean_states_per_eV_per_atom_in_ranges_from_the_fermi_level": {"−1.5 to 0 eV": 1.12, "−0.3 to 0 eV": 0.98, "0 to 0.3 eV": 0.72, "0 to 1.5 eV": 0.99}, "shares_at_the_fermi_level_percent": {"Fe 3d": 36, "Mo 4d": 31, "Mn 3d": 24, "the rest": 9}, "states_at_the_fermi_level_per_eV_per_atom_of_its_element": {"Mo 4d": 0.78, "Mn 3d": 0.61, "Fe 3d": 0.92}}, "ground_state": {"method": "r²SCAN", "program": "our DFT code", "energy_above_hull_meV_per_atom": 149, "magnetic_order": "ferrimagnetic"}, "notes_on_the_results": {"notes": ["Within 1.5 eV of the Fermi level the density of states, per eV and atom and averaged over about 0.1 eV, is highest (1.35) at −0.85 eV. Within 1.5 eV of the Fermi level it is lowest (0.69) at +0.25 eV.", "The remaining notes are on the crystal's structure and ground state.", "In its magnetic order, a distortion strains the crystal by up to 1.0% and shifts atoms by up to 0.08 Å, which is averaged out in the structure that is given."]}, "run_times": {"this_property": ["Our DFT code, r²SCAN single point with density of states (18 atoms, 9×9×9 k-mesh, 16×16×16 k-mesh for the density of states, spin-polarised): 13 min on 16 vCPUs (Intel Xeon)."]}}